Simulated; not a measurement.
{"title": "A matched pair for the selective deposition of Ru: Ru(EtCp)₂, with SiMe₃(NMe₂) as the inhibitor, on TaN(100) and on SiOCH", "precursor": "Ru(EtCp)₂ [bis(ethylcyclopentadienyl)ruthenium]", "inhibitor": "SiMe₃(NMe₂) [(dimethylamino)trimethylsilane]", "co-reactant": "H₂ [hydrogen]", "series": ["Selective deposition: Ru(EtCp)₂ [bis(ethylcyclopentadienyl)ruthenium], after SiMe₃(NMe₂) [(dimethylamino)trimethylsilane], on two surfaces. The first is each member in turn, and the second is methylated amorphous SiO₂ (a model of SiOCH), with 2.8 Si–CH₃ and 1.4 OH per nm²", "Selective deposition: Ru(EtCp)₂ [bis(ethylcyclopentadienyl)ruthenium], after each inhibitor, on two surfaces. The first is bare cubic TaN(100), distorted, and the second is methylated amorphous SiO₂ (a model of SiOCH), with 2.8 Si–CH₃ and 1.4 OH per nm²"], "method": "Plane-wave PAW DFT, on periodic slabs. Learned potentials quenched any glass and proposed the poses and paths, and r²SCAN+rVV10 refined the lowest, so it gives the structures, bond lengths and charges. The other functionals' energies are single points on those structures, with hybrids only where the slab has a gap. A lower pose or path may exist, and only a few sorts of first reaction were searched. On a layer those were up to three sorts at what is left of the surface, and one attack on the inhibitor.", "known_errors": "Such calculations failed our test of whether they predict a measured selectivity. A kinetic rule, which we fixed beforehand, turned their energies into a call of growth on one surface, on the other, or with no selectivity. It was right for 22 of 50 published cases (44%), where always saying “no selectivity” is right for 25. Of the 25 selective cases it got 6 and had 3 backwards, and it called 9 of the other 25 selective. Where all the functionals agreed it was right for 19 of 38. On 24 further cases it got 11, as does that same guess. This tests the slabs, the energies and that rule together, and says nothing of any one energy's accuracy. The simpler comparisons of rates that are given here weren't tested themselves, and neither they nor the methods' agreement should be read as a forecast of whether or where a film grows. Each surface is one small, ideal patch, which is taken to stay as it is. A rate is that of the most reactive site that was found, however scarce, so a face with few such sites can seem as reactive as one with many. Steps, grain boundaries, dirt, later reactions, the precursor's decomposition in the gas and the growth of nuclei are left out, so a ratio of first steps' rates isn't a film's selectivity. This method's transition states missed our check against measurements: r²SCAN+rVV10 put 18 of 19, mostly of small molecules on silicon and metals, lower against the gas than experiments do, and was off by 0.38 eV on average (76% of their mean size, or 3.7 decades in a rate at 250 °C), and rev-vdW-DF2 by 0.30 eV (59%). A second check judged r²SCAN+rVV10's mean errors by pass marks that we fixed beforehand. Its measurements are mostly of small molecules, and its desorptions mostly of weakly bound ones, near 200 K. The 55 free-energy barriers to desorption from metals were 22% off, mostly too high, which passes, but is no better than guessing one value for all (rev-vdW-DF2 was 30% off, mostly too low, and misses). Without Au and Ag r²SCAN+rVV10's error is 32%, which would miss. The 31 on bare oxides and graphite were 18% off, which passes (rev-vdW-DF2 was 29% off, and misses). The 20 prefactors of desorption were 1.5 decades off, mostly too high, which only just passes, but is no better than guessing one value for all. The 16 free-energy barriers to a first reaction on metals were 26% off, mostly too low, which misses (rev-vdW-DF2 was 26% off, mostly too low, and misses). The 14 free-energy barriers to a layer's decomposition on metals were 51% off, mostly too high, which misses, and is no better than guessing one value for all (rev-vdW-DF2 was 50% off, and misses). The worst was four times too high, in a perfect layer that left its fragments no free site, and 3 more layers gave no value. The 10 chances that a precursor reacts at a collision were 4.2 decades off, too high in 8, which misses, and is no better than guessing one value for all (rev-vdW-DF2 was 4.0 decades off, too high in 8, and misses). About half of those references are our estimates from the dose that saturates a face, whereas the calculation is for its best site. The 12 chances that H₂ or CH₄ reacts at a collision with a metal were 1.6 decades off, too high in 12, which passes (rev-vdW-DF2 was 1.0 decades off, too high in 10, and passes). The 43 full layers' densities were 27% off, which misses. On metals the outcome was right for 42 of 43 molecules that react on heating, and 18 of 27 that leave whole, which misses. Another 5 of its slowest cases hadn't ended. No rate was checked for a precursor of Mo, Ru or Hf, on a native oxide, or for any precursor on a layer. The TaN(100) slab isn't in its lowest form. The values here count from the slab as it was prepared, unless they say otherwise. We didn't test whether a state has taken a lower form. Our TaN(100) has only three planes, which may be too few. The SiOCH slab may not be in its lowest form. ", "definitions": "Energies are electronic ones, in eV, with no zero-point term. A binding energy, a top and a reaction energy count from the surface and the molecule apart, and are negative where they lie lower. A reaction's top is its highest saddle, or what stands in for one, and its products may lie higher still. Its barrier is that top above the whole molecule's bound state, as it's given. No barrier was searched between that state and the gas or a path's start, so the desorption barrier is taken as the binding's size. A reaction's values are those of the site where its path was followed, and its product may lie lower at another. A table of the fastest reaction's rates takes each method's own fastest at each temperature. But on a layer each reaction's way in from the gas was followed too, and gives the top where it's the harder step. A layer's loss counts from the intact layer, with any co-reactant apart. It's that of one of the better-held molecules, so a weaker one may go sooner, and the last ones later. A method that has no value for it is given r²SCAN+rVV10's in the fates. Those and the uptakes are a freshly dosed layer's, before any co-reactant. A star marks what is bound to the surface, and ·H a molecule or ligand that has taken up a hydrogen.", "rates": {"about": "Rates are by transition-state theory, from each named method's energies on r²SCAN+rVV10's structures, with a value for each temperature. The spread is the range of the methods' logarithms. rev-vdW-DF2 and optB88-vdW are close kin, so their agreement shows little. Gases are ideal, with their translation, rigid rotation, symmetry number and spin. Calculated vibrations are r²SCAN+rVV10's harmonic ones, of the whole molecule and of the surface's light atoms that it engages. A small imaginary one counts as real, and any under 50 cm⁻¹ is raised to that. Estimated vibrations come from a rule of ours, which turns a gas's rigid motions into soft vibrations and is fitted to calculated ones, so their prefactors are only typical ones. On 919 calculated states, most of them outside that fit, it misses the free energy's thermal part by 12% on average (about 13-fold in a rate at 280 °C), and by far more with bulky ligands, so it's shifted to match a like calculated state where there is one. For a bulky precursor that is bonded or reacting on an insulator's layer, that shift instead comes from fits of ours to how tightly its structure is held, made on about 4,000 calculated states. With each face left out in turn, they miss those states' thermal part by 5% on average (about threefold in a rate at 250 °C). They're less sure in the most crowded states, and at a top that is no saddle. On a conductor's layer the same fits are used, and are less sure, since they were made on insulators. They're corrected there by half of their mean miss on the clean face, for that precursor or else for others. Every site is taken to cover 0.2 nm², to match the calculated one, to ignore its neighbours and to trap each molecule that strikes it while it's empty. Desorption follows from that by detailed balance. “At once” marks a constant over kT/h, about 10¹³ s⁻¹, where this theory fails and no spread is given. A reaction's rate is how fast an unreacted site is converted for good, if that were its only reaction. A product can fall back until its by-product leaves, or until a further step uses it up, which is assumed to take a second. Only the time that a site spends unreacted is counted, so a rate can exceed that step's. A layer's group that leaves as a molecule counts as lost only once it's in the gas. An H atom that splits off an arriving molecule on a metal is assumed not to return. The rate includes the wait for a molecule, so it can't exceed the collisions, and methods that all reach that limit may still differ on the barrier. Tunnelling, other conformers and a weakly bound molecule's free gliding are left out, so the spread isn't the whole error. These are single steps on an ideal face, and not rates of growth.", "celsius": [150, 250, 350], "pressures_Pa": {"precursor": 10, "inhibitor": 100, "co-reactant": 100}}, "surfaces": {"TaN(100)": {"is": "bare cubic TaN(100), distorted", "note": "Real cubic TaN has vacancies. This perfect, thin slab distorts, which lifts one top N in four and lowers the energy by about 0.17 eV for each top Ta. That pattern is this cell's, not a measured one, and an adsorbate can change it.", "work_function_eV": {"r²SCAN+rVV10": 3.34}}, "SiOCH": {"is": "methylated amorphous SiO₂ (a model of SiOCH), with 2.8 Si–CH₃ and 1.4 OH per nm²", "note": "This is one patch of 1.5 nm² of one glass, whose sites differ from each other and from other patches'. It has strained small rings, and hollows about 5 Å deep. Its methyls are all on top, where a real low-k film also has them inside, and often pores.", "slab's_band_edges_from_the_vacuum_eV": {"r²SCAN+rVV10": {"highest_filled": -7.73, "lowest_empty": -1.43}, "HSE06-D3(BJ)": {"highest_filled": -8.57, "lowest_empty": -1.24}}}}, "precursor_on_the_clean_surfaces": {"TaN(100)": {"cell": "1.54 nm², 96 atoms before the gas, 3×3 k-points and 510 eV", "doubts": ["Some of these results are doubtful; see the notes after them."], "whole_molecule": {"held_by": "no bond or hydrogen bond, going by distances", "shortest_distances_Å": {"its H to the face's Ta": 2.38}, "bader_charge_of_the_bound_molecule_e": -0.04, "binding_energy_eV": {"r²SCAN+rVV10": -1.19, "rev-vdW-DF2": -0.9, "optB88-vdW": -1.09, "spread": "0.29 eV (24%)"}, "vibrations": "calculated", "desorption": {"log10_prefactor_per_second_at_250_C": 17.5, "log10_rate_constant_per_second": {"r²SCAN+rVV10": [4.3, 6.8, 8.5], "rev-vdW-DF2": [7.7, 9.6, 10.9], "optB88-vdW": [5.4, 7.8, 9.3], "spread": [3.4, 2.8, 2.4]}}}, "fastest_reaction_by_r²SCAN+rVV10_at_250_C": {"equation": "Ru(EtCp)₂ → Ru(EtCp)* + EtCp*", "doubts": ["Some of these results are doubtful; see the notes after them."], "sort": "scission of its Ru–EtCp bond", "lengths_at_its_top_Å": {"Ru–C, parting": 2.4}, "bader_charge_of_the_gas's_atoms_at_its_end_e": -1.03, "barrier_eV": {"rev-vdW-DF2": 0.94, "optB88-vdW": 0.84}, "vibrations": "calculated", "log10_prefactor_per_second_at_250_C": 12.4, "notes_on_the_results": {"doubts": ["One of its bonds parts where no saddle was located, so its saddle is that of another stage.", "Its reaction energy is that of a lower form of the product, to which no way was calculated."]}}, "log10_rate_of_the_fastest_reaction_per_site_per_second": {"rev-vdW-DF2": [-2.0, -1.7], "optB88-vdW": [0.9, 0.6]}, "other_reactions": [{"equation": "Ru(EtCp)₂ → C₁₄H₁₇Ru* + H*, by C–H scission, on the face's metal atoms", "doubts": ["Some of these results are doubtful; see the notes after them."], "notes_on_the_results": {"doubts": ["Its reaction energy is that of a lower form of the product, to which no way was calculated."]}}, {"equation": "Ru(EtCp)₂ → C₁₄H₁₇Ru* + H*, by C–H scission, with the H going to the face's N", "notes_on_the_results": {"doubts": ["At 250 °C its product mostly falls back."]}}], "notes_on_the_results": {"doubts": ["The single point of the bound molecule has a force of 0.10 eV/Å, where the run that made its structure had 0.02. That run had no spin, and the single point has moments."]}}, "SiOCH": {"cell": "1.45 nm², 109 atoms before the gas, 1×1 k-points and 540 eV", "whole_molecule": {"held_by": "no bond or hydrogen bond, going by distances", "shortest_distances_Å": {"its C to the face's H": 2.1}, "bader_charge_of_the_bound_molecule_e": 0.03, "binding_energy_eV": {"r²SCAN+rVV10": -0.84, "rev-vdW-DF2": -0.77, "optB88-vdW": -1.1, "HSE06-D3(BJ)": -0.97, "ωB97M-V": -0.9, "spread": "0.33 eV (39%)"}, "vibrations": "calculated", "desorption": {"log10_prefactor_per_second_at_250_C": 17.3, "log10_rate_constant_per_second": {"r²SCAN+rVV10": [8.6, 10.3, 11.4], "rev-vdW-DF2": [9.3, 10.9, 11.9], "optB88-vdW": [5.5, 7.8, 9.3], "HSE06-D3(BJ)": [7.0, 9.0, 10.3], "ωB97M-V": [7.8, 9.6, 10.8], "spread": [3.8, 3.1, 2.6]}}}, "fastest_reaction_by_r²SCAN+rVV10_at_250_C": {"equation": "O–H* + Ru(EtCp)₂ → O–Ru(EtCp)* + EtCpH", "doubts": ["Some of these results are doubtful; see the notes after them."], "sort": "exchange of its EtCp with the face's O–H", "lengths_at_its_top_Å": {"O–H, parting": 1.24, "H–C, forming": 1.35, "Ru–O, forming": 2.17}, "barrier_eV": {"r²SCAN+rVV10": 2.02, "rev-vdW-DF2": 1.98, "optB88-vdW": 1.91, "HSE06-D3(BJ)": 2.21, "ωB97M-V": 2.35, "spread": "0.44 eV (22%)"}, "reaction_energy_with_the_by_product_in_the_gas_eV": {"r²SCAN+rVV10": 1.98, "rev-vdW-DF2": 1.89, "optB88-vdW": 1.57, "HSE06-D3(BJ)": 1.96, "ωB97M-V": 2.02, "spread": "0.45 eV (23%)"}, "desorption_barrier_of_the_by_product_eV": {"r²SCAN+rVV10": 1.73, "rev-vdW-DF2": 1.62, "optB88-vdW": 1.71, "HSE06-D3(BJ)": 1.57, "ωB97M-V": 1.57, "spread": "0.16 eV (9%)"}, "vibrations": "calculated", "log10_prefactor_per_second_at_250_C": 12.2, "notes_on_the_results": {"doubts": ["A stretch of its way has no located saddle, and a higher one may lie there."]}}, "log10_rate_of_the_fastest_reaction_per_site_per_second": {"r²SCAN+rVV10": [-18.6, -14.5, -11.5], "rev-vdW-DF2": [-17.8, -13.6, -10.9], "optB88-vdW": [-13.9, -10.6, -8.3], "HSE06-D3(BJ)": [-18.7, -14.3, -11.4], "ωB97M-V": [-19.5, -15.1]}}}, "inhibitor_on_the_clean_surfaces": {"TaN(100)": {"cell": "1.54 nm², 96 atoms before the gas, 3×3 k-points and 510 eV", "doubts": ["Some of these results are doubtful; see the notes after them."], "whole_molecule": {"held_by": "1 bond between its N and the face's Ta", "shortest_distances_Å": {"its N to the face's Ta": 2.46}, "its_most_stretched_bond": "Si–N, by 5%", "bader_charge_of_the_bound_molecule_e": -0.03, "binding_energy_eV": {"r²SCAN+rVV10": -1.44, "rev-vdW-DF2": -1.11, "optB88-vdW": -1.23, "spread": "0.33 eV (23%)"}, "vibrations": "calculated", "desorption": {"log10_prefactor_per_second_at_250_C": 19.9, "log10_rate_constant_per_second": {"r²SCAN+rVV10": [4.0, 7.0, 9.1], "rev-vdW-DF2": [7.9, 10.2, 11.7], "optB88-vdW": [6.4, 9.0, 10.7], "spread": [3.9, 3.2, 2.6]}}}, "fastest_reaction_by_r²SCAN+rVV10_at_250_C": {"equation": "SiMe₃(NMe₂) → C₅H₁₄NSi* + H*, by C–H scission, on the face's metal atoms", "sort": "scission of one of its C–H bonds on the face's metal atoms", "lengths_at_its_top_Å": {"C–H, parting": 1.45}, "bader_charge_of_the_gas's_atoms_at_its_end_e": -0.99, "barrier_eV": {"r²SCAN+rVV10": 0.72, "rev-vdW-DF2": 0.73, "optB88-vdW": 0.75, "spread": "0.03 eV (4%)"}, "top_eV": {"r²SCAN+rVV10": -0.72, "rev-vdW-DF2": -0.38, "optB88-vdW": -0.49, "spread": "0.34 eV (47%)"}, "vibrations": "calculated", "log10_prefactor_per_second_at_250_C": 12.4}, "log10_rate_of_the_fastest_reaction_per_site_per_second": {"r²SCAN+rVV10": [5.1, 4.9, 3.9], "rev-vdW-DF2": [2.8, 1.2], "optB88-vdW": [4.0, 2.8, 2.0]}, "other_reactions": [{"equation": "SiMe₃(NMe₂) → SiMe₃* + NMe₂*", "doubts": ["Some of these results are doubtful; see the notes after them."], "notes_on_the_results": {"doubts": ["At 250 °C its product mostly falls back.", "Its saddle is very loose, or another motion's."]}}], "notes_on_the_results": {"doubts": ["The single point of the bound molecule has a force of 0.18 eV/Å, where the run that made its structure had 0.02. That run had no spin, and the single point has moments."]}}, "SiOCH": {"cell": "1.45 nm², 109 atoms before the gas, 1×1 k-points and 540 eV", "whole_molecule": {"held_by": "1 hydrogen bond between its N and the face's H", "shortest_distances_Å": {"its N to the face's H": 1.68}, "bader_charge_of_the_bound_molecule_e": 0.08, "binding_energy_eV": {"r²SCAN+rVV10": -0.84, "rev-vdW-DF2": -0.79, "optB88-vdW": -0.98, "HSE06-D3(BJ)": -0.88, "ωB97M-V": -0.82, "spread": "0.19 eV (23%)"}, "vibrations": "calculated", "desorption": {"log10_prefactor_per_second_at_250_C": 18.2, "log10_rate_constant_per_second": {"r²SCAN+rVV10": [9.3, 11.0, 12.2], "rev-vdW-DF2": [9.9, 11.5, 12.6], "optB88-vdW": [7.6, 9.7, 11.0], "HSE06-D3(BJ)": [8.8, 10.6, 11.8], "ωB97M-V": [9.5, 11.2, 12.3], "spread": [2.3, 1.6]}}}, "fastest_reaction_by_r²SCAN+rVV10_at_250_C": {"equation": "O–H* + SiMe₃(NMe₂) → O–SiMe₃* + HNMe₂", "sort": "exchange of its NMe₂ with the face's O–H", "lengths_at_its_top_Å": {"O–H, parting": 1.65, "H–N, forming": 1.05, "Si–O, forming": 2.31}, "barrier_eV": {"r²SCAN+rVV10": 0.56, "rev-vdW-DF2": 0.52, "optB88-vdW": 0.49, "HSE06-D3(BJ)": 0.58, "ωB97M-V": 0.5, "spread": "0.09 eV (16%)"}, "top_eV": {"r²SCAN+rVV10": -0.28, "rev-vdW-DF2": -0.27, "optB88-vdW": -0.49, "HSE06-D3(BJ)": -0.3, "ωB97M-V": -0.32, "spread": "0.22 eV (79%)"}, "reaction_energy_with_the_by_product_in_the_gas_eV": {"r²SCAN+rVV10": -1.0, "rev-vdW-DF2": -0.93, "optB88-vdW": -1.06, "HSE06-D3(BJ)": -1.07, "ωB97M-V": -1.02, "spread": "0.14 eV (14%)"}, "desorption_barrier_of_the_by_product_eV": {"r²SCAN+rVV10": 0.41, "rev-vdW-DF2": 0.4, "optB88-vdW": 0.57, "HSE06-D3(BJ)": 0.46, "ωB97M-V": 0.45, "spread": "0.17 eV (41%)"}, "vibrations": "calculated", "log10_prefactor_per_second_at_250_C": 11.9}, "log10_rate_of_the_fastest_reaction_per_site_per_second": {"r²SCAN+rVV10": [0.6, 0.3, 0.0], "rev-vdW-DF2": [0.5, 0.2, 0.0], "optB88-vdW": [3.0, 2.2, 1.7], "HSE06-D3(BJ)": [0.8, 0.4, 0.2], "ωB97M-V": [1.1, 0.6, 0.4], "spread": [2.5, 2.0, 1.7]}}}, "inhibitor_layers": {"TaN(100)": {"form": "a layer of SiC₅H₁₄N from SiMe₃(NMe₂), held by C–Ta and N–Ta bonds (SiMe₃(NMe₂) → SiC₅H₁₄N* + ½ H₂)", "doubts": ["Some of these results are doubtful; see the notes after them."], "molecules_in_the_cell": 3, "molecules_per_nm2": 1.9, "height_Å": 5.0, "bonds_to_the_face": {"C–Ta": {"for_each_molecule": 1.0, "mean_Å": 2.24}, "N–Ta": {"for_each_molecule": 1.0, "mean_Å": 2.42}}, "share_of_the_face_hidden_from_above": 0.79, "widest_opening_from_above_Å": 4.8, "widest_opening_with_one_missing_Å": 5.1, "energy_of_adding_the_first_eV": {"r²SCAN+rVV10": -2.03, "rev-vdW-DF2": -1.69, "optB88-vdW": -1.85, "spread": "0.34 eV (17%)"}, "loss_by_heat": {"equation": "C₅H₁₄NSi* → CH₂* + C₄H₁₂NSi*", "doubts": ["Only the scission of one of each molecule's Si–C bonds was searched. Its other bonds may part far sooner.", "Some of these results are doubtful; see the notes after them."], "top_eV": {"r²SCAN+rVV10": 1.7, "rev-vdW-DF2": 1.57, "optB88-vdW": 1.61, "spread": "0.13 eV (8%)"}, "reaction_energy_eV": {"r²SCAN+rVV10": 1.32, "rev-vdW-DF2": 1.22, "optB88-vdW": 1.17, "spread": "0.15 eV (11%)"}, "vibrations": "calculated and estimated", "log10_rate_of_crossing_its_top_per_molecule_per_second": {"r²SCAN+rVV10": [-7.3, -3.5, -0.9], "rev-vdW-DF2": [-5.8, -2.2, 0.2], "optB88-vdW": [-6.3, -2.7, -0.2], "spread": [1.5, 1.3, 1.1]}, "notes_on_the_results": {"doubts": ["By r²SCAN+rVV10 at 250 °C its product mostly falls back, so its rate of crossing is an upper limit on its decomposing by this path.", "In C₅H₁₄NSi* → CH₂* + C₄H₁₂NSi* nothing was followed to the gas. Its products lie where the path ended, which may be far above their lowest places. So the molecule may decompose nearly as fast as it crosses that top."]}}, "loss_by_H₂": {"equation": "C₅H₁₄NSi* + H₂ → SiMe₃(NMe₂) + H*", "doubts": ["Some of these results are doubtful; see the notes after them."], "top_eV": {"r²SCAN+rVV10": 0.41, "rev-vdW-DF2": 0.49, "optB88-vdW": 0.55, "spread": "0.14 eV (34%)"}, "reaction_energy_with_the_by_product_in_the_gas_eV": {"r²SCAN+rVV10": 1.01, "rev-vdW-DF2": 0.74, "optB88-vdW": 0.93, "spread": "0.27 eV (27%)"}, "vibrations": "calculated", "log10_rate_per_molecule_per_second": {"r²SCAN+rVV10": [-1.7, -0.7, 0.0], "rev-vdW-DF2": [-2.6, -0.7], "optB88-vdW": [-3.3, -2.1, -1.2]}, "notes_on_the_results": {"doubts": ["The layer is crowded, in that its weakest molecule gains 0.5 eV less than a lone one in r²SCAN+rVV10. Any one molecule's loss can relieve that, so a fast loss may only thin the layer.", "This is of H₂'s binding. The single point of the bound molecule, whose energy is the one used, lies 0.05 eV below the run that made its structure, so the two are probably in different electronic states."]}}, "notes_on_the_results": {"doubts": ["The program warned of the clean slab (uncompensated moments).", "The program warned of the cell with 1 molecule (density in vacuum).", "The program warned of the cell with 2 molecules (density in vacuum).", "The single point of the cell with 3 molecules lies 0.05 eV below its relaxation's last energy, so the two are in unlike electronic states.", "The program warned of the cell with 3 molecules (density in vacuum).", "The single point of the cell with 4 molecules lies 0.06 eV below its relaxation's last energy, so the two are in unlike electronic states.", "The program warned of the cell with 4 molecules (density in vacuum).", "The program warned of the layer with a hole (density in vacuum)."]}}, "SiOCH": {"form": "a layer of SiC₃H₉ from SiMe₃(NMe₂), held by Si–O bonds, in place of some of the face's H (SiMe₃(NMe₂) + H* → SiC₃H₉* + C₂H₇N)", "doubts": ["Some of these results are doubtful; see the notes after them."], "molecules_in_the_cell": 1, "molecules_per_nm2": 0.7, "height_Å": 3.1, "bonds_to_the_face": {"Si–O": {"for_each_molecule": 1.0, "mean_Å": 1.65}}, "share_of_the_face_hidden_from_above": 0.2, "widest_opening_from_above_Å": 10.4, "face's_protons_left_in_the_cell": {"O–H": 1}, "energy_of_adding_the_first_eV": {"r²SCAN+rVV10": -1.0, "rev-vdW-DF2": -0.94, "optB88-vdW": -1.09, "HSE06-D3(BJ)": -1.1, "ωB97M-V": -1.03, "spread": "0.16 eV (16%)"}, "loss_by_H₂": {"equation": "C₃H₉Si* + H₂ → C₃H₁₀Si + H*", "top_eV": {"r²SCAN+rVV10": 2.55, "rev-vdW-DF2": 2.48, "optB88-vdW": 2.53, "HSE06-D3(BJ)": 2.57, "ωB97M-V": 2.67, "spread": "0.19 eV (7%)"}, "reaction_energy_with_the_by_product_in_the_gas_eV": {"r²SCAN+rVV10": 1.37, "rev-vdW-DF2": 1.31, "optB88-vdW": 1.5, "HSE06-D3(BJ)": 1.38, "ωB97M-V": 1.38, "spread": "0.19 eV (14%)"}, "vibrations": "calculated", "log10_rate_per_molecule_per_second": {"r²SCAN+rVV10": [-27.3, -21.4, -17.4], "rev-vdW-DF2": [-26.5, -20.7, -16.8], "optB88-vdW": [-27.1, -21.2, -17.2], "HSE06-D3(BJ)": [-27.5, -21.5, -17.5], "ωB97M-V": [-28.8, -22.6, -18.4], "spread": [2.3, 1.9, 1.6]}}, "notes_on_the_results": {"doubts": ["The layer that we call full hides 20% of the face, not counting the face's own groups, and has an opening 10.4 Å wide. One more molecule can be added, and only our criterion on its energy stops the layer there."]}}}, "precursor_on_a_full_layer": {"TaN(100)": {"cell": "1.54 nm², with 159 atoms in the slab and its layer, 3×3 k-points and a cutoff of 510 eV", "not_searched": ["The clean face's reaction Ru(EtCp)₂ → C₁₄H₁₇Ru* + H*, by C–H scission, with the H going to the face's N wasn't searched here.", "The products of scission of its Ru–EtCp bond didn't keep their bonds as DFT relaxed them."], "whole_molecule": {"held_by": "no bond or hydrogen bond, going by distances", "shortest_distances_Å": {"its H to the face's Ta": 3.11}, "height_of_its_Ru_above_the_undisturbed_layer's_highest_heavy_atom_Å": -0.1, "bader_charge_of_the_bound_molecule_e": -0.05, "binding_energy_eV": {"r²SCAN+rVV10": -1.12, "rev-vdW-DF2": -0.96, "optB88-vdW": -1.34, "spread": "0.38 eV (34%)"}, "vibrations": "estimated", "desorption": {"log10_prefactor_per_second_at_250_C": 18.2, "log10_rate_constant_per_second": {"r²SCAN+rVV10": [6.2, 8.6, 10.1], "rev-vdW-DF2": [8.1, 10.0, 11.3], "optB88-vdW": [3.7, 6.5, 8.3], "spread": [4.4, 3.5, 3.0]}}}, "fastest_reaction_by_r²SCAN+rVV10_at_250_C": {"equation": "Ru(EtCp)₂ → C₁₄H₁₇Ru* + H*, by C–H scission, on the face's metal atoms", "doubts": ["Some of these results are doubtful; see the notes after them."], "sort": "scission of one of its C–H bonds on the face's metal atoms", "lengths_at_its_top_Å": {"C–H, parting": 1.44}, "barrier_eV": {"r²SCAN+rVV10": 1.07, "rev-vdW-DF2": 1.19, "optB88-vdW": 1.26, "spread": "0.19 eV (18%)"}, "reaction_energy_eV": {"r²SCAN+rVV10": -1.41, "rev-vdW-DF2": -1.03, "optB88-vdW": -1.45, "spread": "0.42 eV (30%)"}, "vibrations": "estimated", "log10_prefactor_per_second_at_250_C": 12.4, "notes_on_the_results": {"doubts": ["Its saddle wasn't followed down to the reactants and the products.", "The single point of the reaction's top lies 0.06 eV below the run that made its structure, so the two are probably in different electronic states."]}}, "log10_rate_of_the_fastest_reaction_per_site_per_second": {"r²SCAN+rVV10": [-0.4, -0.8, -0.9], "rev-vdW-DF2": [-3.8, -3.5, -3.2], "optB88-vdW": [-0.8, -0.5, -0.7], "spread": [3.4, 3.0, 2.5]}}, "SiOCH": {"cell": "1.45 nm², with 121 atoms in the slab and its layer, 1×1 k-points and a cutoff of 540 eV", "whole_molecule": {"held_by": "no bond or hydrogen bond, going by distances", "shortest_distances_Å": {"its C to the face's H": 2.61}, "height_of_its_Ru_above_the_undisturbed_layer's_highest_heavy_atom_Å": 0.3, "bader_charge_of_the_bound_molecule_e": 0.01, "binding_energy_eV": {"r²SCAN+rVV10": -0.72, "rev-vdW-DF2": -0.67, "optB88-vdW": -0.98, "HSE06-D3(BJ)": -0.82, "ωB97M-V": -0.82, "spread": "0.31 eV (43%)"}, "vibrations": "estimated", "desorption": {"log10_prefactor_per_second_at_250_C": 18.2, "log10_rate_constant_per_second": {"r²SCAN+rVV10": [10.9, 12.4, "at once"], "rev-vdW-DF2": [11.6, 12.9, "at once"], "optB88-vdW": [7.9, 9.9, 11.2], "HSE06-D3(BJ)": [9.7, 11.4], "ωB97M-V": [9.7, 11.4]}}}, "fastest_reaction_by_r²SCAN+rVV10_at_250_C": {"equation": "O–H* + Ru(EtCp)₂ → O–Ru(EtCp)* + EtCpH", "sort": "exchange of its EtCp with the face's O–H", "lengths_at_its_top_Å": {"O–H, parting": 1.26, "H–C, forming": 1.35, "Ru–O, forming": 2.14}, "barrier_eV": {"r²SCAN+rVV10": 2.51, "rev-vdW-DF2": 2.48, "optB88-vdW": 2.36, "HSE06-D3(BJ)": 2.73, "ωB97M-V": 2.84, "spread": "0.48 eV (19%)"}, "reaction_energy_with_the_by_product_in_the_gas_eV": {"r²SCAN+rVV10": 2.46, "rev-vdW-DF2": 2.47, "optB88-vdW": 2.09, "HSE06-D3(BJ)": 2.47, "ωB97M-V": 2.47, "spread": "0.38 eV (15%)"}, "desorption_barrier_of_the_by_product_eV": {"r²SCAN+rVV10": 1.43, "rev-vdW-DF2": 1.43, "optB88-vdW": 1.5, "HSE06-D3(BJ)": 1.28, "ωB97M-V": 1.28, "spread": "0.22 eV (15%)"}, "vibrations": "estimated", "log10_prefactor_per_second_at_250_C": 12.8}, "log10_rate_of_the_fastest_reaction_per_site_per_second": {"r²SCAN+rVV10": [-24.7, -19.2, -15.8], "rev-vdW-DF2": [-24.7, -19.3, -16.0], "optB88-vdW": [-20.2, -15.6, -12.7], "HSE06-D3(BJ)": [-24.8, -19.7, -16.6], "ωB97M-V": [-25.2, -20.5, -17.4], "spread": [5.0, 4.9, 4.7]}}}, "precursor_on_a_layer_with_one_molecule_missing": {"TaN(100)": {"cell": "1.54 nm², with 138 atoms in the slab and its layer, 3×3 k-points and a cutoff of 510 eV", "not_searched": ["The clean face's reaction Ru(EtCp)₂ → C₁₄H₁₇Ru* + H*, by C–H scission, with the H going to the face's N wasn't searched here.", "The products of scission of its Ru–EtCp bond didn't keep their bonds as DFT relaxed them."], "whole_molecule": {"held_by": "no bond or hydrogen bond, going by distances", "shortest_distances_Å": {"its H to the face's Ta": 2.54}, "height_of_its_Ru_above_the_undisturbed_layer's_highest_heavy_atom_Å": 0.1, "bader_charge_of_the_bound_molecule_e": -0.07, "binding_energy_eV": {"r²SCAN+rVV10": -1.12, "rev-vdW-DF2": -0.91, "optB88-vdW": -1.24, "spread": "0.33 eV (29%)"}, "vibrations": "estimated", "desorption": {"log10_prefactor_per_second_at_250_C": 18.2, "log10_rate_constant_per_second": {"r²SCAN+rVV10": [6.2, 8.6, 10.1], "rev-vdW-DF2": [8.7, 10.6, 11.8], "optB88-vdW": [4.8, 7.4, 9.1], "spread": [3.9, 3.2, 2.7]}}}, "fastest_reaction_by_r²SCAN+rVV10_at_250_C": {"equation": "Ru(EtCp)₂ → C₁₄H₁₇Ru* + H*, by C–H scission, on the face's metal atoms", "sort": "scission of one of its C–H bonds on the face's metal atoms", "lengths_at_its_top_Å": {"C–H, parting": 1.61}, "barrier_eV": {"r²SCAN+rVV10": 1.1, "rev-vdW-DF2": 1.06, "optB88-vdW": 1.12, "spread": "0.06 eV (5%)"}, "reaction_energy_eV": {"r²SCAN+rVV10": -1.64, "rev-vdW-DF2": -1.22, "optB88-vdW": -1.6, "spread": "0.42 eV (26%)"}, "vibrations": "estimated", "log10_prefactor_per_second_at_250_C": 12.6}, "log10_rate_of_the_fastest_reaction_per_site_per_second": {"r²SCAN+rVV10": [-0.6, -0.9, -1.0], "rev-vdW-DF2": [-2.6, -2.5, -2.3], "optB88-vdW": [0.5, 0.2, -0.1], "spread": [3.1, 2.7, 2.2]}}, "SiOCH": "The cell holds one molecule, so this is the clean surface."}, "comparison": {"about": "These are calculated steps on ideal slabs, and no forecast of whether or where a film grows, even where the methods agree. A rule that we built on such steps called 22 of 50 published cases of selective deposition rightly (44%), where always saying “no selectivity” gets 25. What follows comes from the same states as the rates above. The precursor's uptake is how often an empty site gains it for at least a second. Where the bound molecule stays that long, every collision is assumed to count, less any that a calculated saddle before that state turns back. Otherwise it's the collisions times the chance of its likeliest reaction that leaves its central atom there. It has a range where a product can fall back or carry that atom off, or where the whole molecule, if it ignored its neighbours, would fill most sites but leaves within a second, as the further step that uses that state up takes a second or no time. Where r²SCAN+rVV10 has a by-product leave within that second, its calculated exit is the further step, and gives no range. By our own criterion the inhibitor stays where a lone molecule takes the layer's form within 100 s at 100 Pa, and then can't return to the gas within a second. A form that loses an H to a metal, or an acidic one to a bare metallic nitride's N or a metal's adsorbed O (whose hop to the metal is assumed), stays instead unless it's over 0.2 eV uphill in free energy, with that H adsorbed or gone as H₂ at 0.1 Pa, and always where we lack the H's energy. The layer is then taken to be complete, unless heat removes one of its molecules, or takes one over the top of a scission on a metal (other than a β hydrogen's), within a second, which may only thin it, and the precursor then has no rate. Nor has it where a form that wouldn't last crosses such a top, or loses one of two fragments other than H, sooner than it returns to the gas. Otherwise, where no form stays the surface is taken to be clean, though a few molecules may still break there, and where only another form does, whose layer wasn't calculated, the precursor has no rate. A layer is full by our own cut-off on what a further molecule gains, and a missing molecule's site is as it was before the inhibitor came. Further bonds, cross-links and reactions of a molecule's leftover ligands are left out, and only a few sorts of loss were searched. A form that has given off a by-product is assumed not to return, though on a hydroxylated oxide it might, by taking a neighbouring OH's proton.", "the_inhibitor's_fate": {"TaN(100)": {"note": "These leave out a possible way of decomposing, which wasn't searched.", "r²SCAN+rVV10": ["stays", "stays", "stays"], "rev-vdW-DF2": ["stays", "stays", "may decompose"], "optB88-vdW": ["stays", "stays", "stays"]}, "SiOCH": {"note": "These leave out its decomposition, which has no calculated rate.", "r²SCAN+rVV10": ["stays", "stays", "stays"], "rev-vdW-DF2": ["stays", "stays", "stays"], "optB88-vdW": ["stays", "stays", "stays"], "HSE06-D3(BJ)": ["stays", "stays", "stays"], "ωB97M-V": ["stays", "stays", "stays"]}}, "log10_of_the_precursor's_uptake_on_TaN(100)_over_that_on_SiOCH": {"without the inhibitor": {"r²SCAN+rVV10": ["16.7 to 20.6"], "rev-vdW-DF2": ["12.9 to 15.9", 11.8, 9.2], "optB88-vdW": ["11.7 to 15.4", 11.5, 8.9]}}, "at_250_C": {"the inhibitor": "By r²SCAN+rVV10, on TaN(100) the inhibitor stays, and on SiOCH it stays. On TaN(100) H₂ removes a better-held molecule of the layer in very roughly 10^1 s (C₅H₁₄NSi* + H₂ → SiMe₃(NMe₂) + H*, +1.0 eV), which may only thin it, as it's crowded. What that leaves can differ from the calculated gap. On TaN(100) the layer may decompose far sooner than calculated, by a scission that wasn't searched. On SiOCH one more molecule would still lower the free energy, by about 0.4 eV, so a real layer may be denser, and may block better. On SiOCH the layer that we call full hides only 20% of the face, not counting any groups of the face's own. On SiOCH no rate is given for the layer's loss by heat.", "without the inhibitor": "By r²SCAN+rVV10, on TaN(100) the precursor is taken up by reacting (Ru(EtCp)₂ → Ru(EtCp)* + EtCp*), at about 10^1 s⁻¹. On TaN(100) part of that reaction's way has no calculated top, so the rate may be too high. On SiOCH the precursor is taken up by reacting (O–H* + Ru(EtCp)₂ → O–Ru(EtCp)* + EtCpH), at under 10^-10 s⁻¹. On SiOCH part of that reaction's way has no calculated top, so the rate may be too high. Its calculated uptake is at least tenfold faster on TaN(100) by all 3 methods."}}, "run_times": {"about": "Measured hours of all the calculations that this pair draws on, most of which other records share. A card is a GPU.", "programs": ["dft", "dft", "PET-MAD-S 1.6.0", "dft-python", "simple-dftd3 1.7"], "r²SCAN+rVV10": {"core_hours": 7051.1, "card_hours": 0.04}, "rev-vdW-DF2": {"core_hours": 323.3}, "optB88-vdW": {"core_hours": 330.41}, "HSE06-D3(BJ)": {"core_hours": 0.42, "card_hours": 0.15}, "ωB97M-V": {"core_hours": 1.03, "card_hours": 0.32}, "searches, and other runs": {"core_hours": 1227.01, "card_hours": 0.18}}}